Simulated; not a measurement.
{"formula": "Fe4Pd3Pt2", "space_group": "C2/m", "property": "relaxed structure and formation energy", "method": {"name": "r²SCAN", "program": "dft", "known_error": "On magnetic metals in our tests, it missed measured formation enthalpies by 0.08 eV per atom and volumes by 2% on average. Its competing phases and elements may have used any of our builds. Put on one zero, their energies agreed within 0.13 meV per atom in nine of ten, but about one magnetic run in fifty ended in another state."}, "notes": ["A learned potential took the relaxation's first steps, and DFT finished it. No distortion of lower symmetry was looked for, except any that an order of spins or orbitals brings, so the crystal may be unstable against one.", "The values with spin–orbit coupling rest on a further run, with no atom moved and the spins started along c. All the others leave it out.", "The hull is built from a list of measured and predicted phases of these elements, in the same method. Most of those were relaxed by a learned potential and then loosely by DFT, which in a few left the potential's cell as it was.", "In our tests the cohesive energies of 22 transition metals missed by 0.4 eV per atom on average, and a compound carries its elements' errors in proportion.", "The states at the Fermi level are averaged over about 0.1 eV.", "A label such as Fe1 counts that element's sites, in the structure's order.", "The formation energy is relative to ferromagnetic bcc Fe, fcc Pd (ferromagnetic in r²SCAN, unlike the real metal; the moments lower that metal by about 10 meV per Pd atom) and fcc Pt.", "Our list of phases has no other structure of this formula, so none was compared.", "r²SCAN puts the magnetic metals Cr, Fe and Co too low in energy beside many of their compounds, so one that has been made can seem unstable, most of all where that element is among its competing phases. In our tests, the formation energies of CoSb, Co₂P, Zr₂Co, HfCo₂, FeGe, FeSi and Cr₃Si lay about 0.1 to 0.2 eV per atom above measured ones, but those of Pt's alloys with Cr or Fe (CrPt₃, FePt, FePt₃ and Fe₃Pt) lay about as far below.", "r²SCAN can give a metal moments that are too large, or that the real one lacks, and can choose the wrong order."], "structure": {"cell": {"a": 8.406, "b": 3.825, "c": 8.138, "beta": 106.21}, "sites": [["Fe", "4i", 0.0022, 0, 0.3314], ["Fe", "4i", 0.3323, 0, 0.1074], ["Pd", "2a", 0, 0, 0], ["Pd", "4i", 0.336, 0, 0.4382], ["Pt", "4i", 0.3321, 0, 0.7833]], "relaxed_in": "r²SCAN", "before_relaxation": {"source": "a calculated one from the Alexandria database", "space_group": "C2/m", "cell": {"a": 8.46, "b": 3.869, "c": 8.113, "beta": 106.52}, "sites": [["Fe", "4i", 0.0012, 0, 0.3318], ["Fe", "4i", 0.3319, 0, 0.108], ["Pd", "2a", 0, 0, 0], ["Pd", "4i", 0.3355, 0, 0.4385], ["Pt", "4i", 0.3323, 0, 0.7837]]}}, "values": {"formation_energy_eV_per_atom": -0.211, "energy_above_hull_meV_per_atom": 26, "cohesive_energy_eV_per_atom": 4.91, "band_gap_eV": 0.0, "states_at_fermi_level_per_eV_per_atom": 0.68, "unenhanced_sommerfeld_coefficient_mJ_per_K2_per_mol_of_atoms": 1.6, "density_g_per_cm3": 12.33, "volume_Å3_per_atom": 13.96, "magnetic_order": "ferromagnetic", "kind_of_order_is_decided_in_this_method": true, "net_moment_μB_per_formula_unit": 14.44, "formation_energy_with_spin_orbit_eV_per_atom": -0.203, "band_gap_with_spin_orbit_eV": 0.0, "states_at_fermi_level_with_spin_orbit_per_eV_per_atom": 0.67, "dimensions_of_bonding": 3, "is_polar": false, "nearest_neighbours_Å": {"Fe–Pt": 2.64, "Fe–Pd": 2.65}, "neighbours": {"Fe1": "6 Pd at 2.65 to 2.76 Å, 3 Pt (2 at 2.68 and 1 at 2.70 Å) and 3 Fe (2 at 2.75 and 1 at 2.76 Å) [cuboctahedron]", "Fe2": "4 Pt (1 at 2.64, 2 at 2.65 and 1 at 2.71 Å), 4 Pd (2 at 2.66 and 2 at 2.68 Å) and 4 Fe (2 at 2.70 and 2 at 2.75 Å) [cuboctahedron]", "Pd1": "8 Fe (4 at 2.66, 2 at 2.68 and 2 at 2.69 Å) and 4 Pt at 2.71 Å [cuboctahedron]", "Pd2": "6 Fe at 2.65 to 2.76 Å, 3 Pd (1 at 2.66 and 2 at 2.75 Å) and 3 Pt (2 at 2.74 and 1 at 2.82 Å) [cuboctahedron]", "Pt": "7 Fe at 2.64 to 2.71 Å and 5 Pd (2 at 2.71, 2 at 2.74 and 1 at 2.82 Å) [cuboctahedron]"}, "shortest_distances_of_other_pairs_Å": {"Pt–Pt": 3.83}, "lowest_mixture_of_other_formulas": [{"formula": "Fe2PdPt", "space_group": "Cmmm", "share_of_atoms": 0.444, "formation_energy_eV_per_atom": -0.242, "structure_is_from": "Alexandria"}, {"formula": "FePd2", "space_group": "I4/mmm", "share_of_atoms": 0.333, "formation_energy_eV_per_atom": -0.161, "structure_is_from": "Alexandria"}, {"formula": "FePt", "space_group": "P4/mmm", "share_of_atoms": 0.222, "formation_energy_eV_per_atom": -0.341, "structure_is_from": "the Materials Project"}], "energy_above_that_mixture_meV_per_atom": 26}, "run_times": {"relaxation_and_ground_state": ["The learned potential PET-OMat, first guess at the structure, which DFT may not use (9 atoms): 10 s on 4 vCPUs (AMD EPYC).", "r²SCAN single point, 2 runs (9 atoms): 11 s (72 k-points, spin-polarised) and 16 s (384 k-points, light settings) on 4 vCPUs (AMD EPYC).", "r²SCAN single point, 28 runs (spin-polarised): from 9 s (9 atoms, 384 k-points, light settings) to 44 s (18 atoms, 192 k-points, light settings) on 16 vCPUs (AMD EPYC), summing to 11 min.", "r²SCAN relaxation, 6 runs (spin-polarised): from 20 s (9 atoms, 300 k-points, 5 steps) to 60 s (18 atoms, 400 k-points, 4 steps) on 16 vCPUs (AMD EPYC), summing to 4.2 min.", "r²SCAN single point with band energies, 2 runs (9 atoms, 768 k-points, bands at 274 k-points, spin-polarised): 39 to 47 s each on 16 vCPUs (AMD EPYC).", "r²SCAN single point with density of states (9 atoms, 192 k-points, 1,536-point k-mesh for the density of states, spin-polarised): 23 s on 16 vCPUs (AMD EPYC).", "r²SCAN+SOC single point with density of states (9 atoms, 192 k-points, 1,536-point k-mesh for the density of states): 76 s on 16 vCPUs (AMD EPYC).", "Together these used 5.0 vCPU-hours."]}}